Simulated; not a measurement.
{"formula": "Ti2NbSe6", "space_group": "C2/m", "property": "Bader charges", "method": {"name": "r²SCAN+rVV10, with Bader's analysis of the density", "program": "our DFT code", "known_error": "In our tests on over 100 crystals, our DFT code's and VASP's mean charges of an element differed by 0.01 e in the median, and by about 0.3 e at most, in perchlorates, where our DFT code's match a calculation with all the electrons."}, "notes": ["Sites are numbered by element in the order of the structure's list, and are given only where an element's atoms differ by 0.05 e or more.", "A Bader charge is not an oxidation state: in a salt it's usually smaller, and in an alloy it also counts how the atoms share the space.", "Our own script averages the atoms' charges, and gives any maximum of the density on a bond between two like atoms of a non-metal or metalloid to those atoms.", "Electrons between the atoms, as in an electride, count as an atom's unless the density has a maximum there."], "values": {"mean_charges_e": {"Ti": 1.68, "Nb": 1.68, "Se": -0.84}, "charges_of_unlike_sites_e": {"Se1": -0.85, "Se2": -0.86, "Se3": -0.81}, "mean_basin_volumes_Å3": {"Ti": 9.5, "Nb": 13.3, "Se": 28.6}}, "structure": {"cell": {"a": 16.137, "b": 3.519, "c": 7.571, "beta": 108.48}, "sites": [["Ti", "4i", 0.3326, 0, 0.666], ["Nb", "2a", 0, 0, 0], ["Se", "4i", 0.1684, 0, 0.0891], ["Se", "4i", 0.1669, 0, 0.5767], ["Se", "4i", 0.4998, 0, 0.7474]], "relaxed_in": "r²SCAN+rVV10", "starting_structure": "a calculated one from the Alexandria database"}, "ground_state": {"method": "r²SCAN+rVV10", "program": "our DFT code", "energy_above_hull_meV_per_atom": 29, "magnetic_order": "none"}, "run_times": {"this_property": ["Our DFT code, r²SCAN+rVV10 single point with Bader charges (9 atoms, 450 k-points): 19 s on 16 vCPUs (AMD EPYC)."]}}